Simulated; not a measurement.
{"formula": "Cs6InAs3", "space_group": "P2_1/m", "property": "phonon spectrum", "method": {"name": "harmonic phonons by finite displacements in r²SCAN+rVV10", "program": "The DFT code for the forces and phonopy 4.13 for the interpolation, with our own scripts for the force constants and sums", "known_error": "In our tests of r²SCAN on insulators without moments, the highest optical frequency at Γ, without any longitudinal shift, was typically 1.3% from the measured one (91 crystals) and the entropy at 298 K 1.2% (62), with nine in ten within about 6 and 4%, but one soft polar mode was 30% too low."}, "notes": ["The force constants are from frozen waves at 8 distinct wavevectors, on a superlattice that is at least 12 Å across.", "The LO–TO splitting is from Born charges and ε∞ found by perturbation theory with r²SCAN.", "The optical frequencies at Γ are without the shift of the longitudinal modes.", "The sums over the modes are given whether or not the crystal survives to each temperature, and leave out anharmonicity and thermal expansion.", "An instability between the calculated wavevectors could be missed, as could a weak one to a uniform strain.", "The Debye temperature is that of a Debye spectrum with the same mean frequency, and can lie far from the usual one, which rests on the sound waves.", "The dispersion's lines are in the reciprocal axes of the conventional cell, and run from Γ up to the wave that doubles the primitive cell. A point with * is interpolated, which is least sure for the lowest branches, and can make a real mode imaginary. At ζ = 0 the longitudinal modes have their shift for that direction.", "Wavevectors q are in the reciprocal axes of the conventional cell.", "The remaining notes are on the crystal's structure and ground state.", "The gap in r²SCAN+rVV10 is typically 20 to 30% too narrow, by our tests."], "structure": {"cell": {"a": 10.403, "b": 6.306, "c": 12.141, "beta": 101.38}, "sites": [["Cs", "2e", 0.0389, 0.25, 0.0748], ["Cs", "2e", 0.055, 0.25, 0.4529], ["Cs", "2e", 0.3718, 0.25, 0.985], ["Cs", "2e", 0.3852, 0.25, 0.3261], ["Cs", "2e", 0.4055, 0.25, 0.6374], ["Cs", "2e", 0.7443, 0.25, 0.2163], ["In", "2e", 0.8285, 0.25, 0.7225], ["As", "2e", 0.0824, 0.25, 0.7712], ["As", "2e", 0.6872, 0.25, 0.8808], ["As", "2e", 0.71, 0.25, 0.5119]], "relaxed_in": "r²SCAN+rVV10", "starting_structure": "a measured one from the Crystallography Open Database"}, "values": {"has_imaginary_modes": false, "highest_frequency_cm-1": 224, "optical_frequencies_at_gamma_cm-1": [27, 32, 32, 33, 33, 35, 37, 37, 39, 41, 42, 47, 47, 49, 51, 52, 55, 55, 58, 60, 60, 61, 62, 62, 63, 65, 66, 67, 68, 68, 70, 72, 74, 76, 76, 77, 78, 80, 81, 82, 84, 84, 86, 89, 91, 94, 98, 99, 102, 104, 105, 175, 179, 196, 197, 206, 212], "highest_longitudinal_frequency_at_gamma_cm-1": 224, "frequencies_at_zone_boundary_cm-1": {"q = (1/2, 0, 0)": [16, 21, 23, 25, 28, 33, 33, 34, 35, 36, 36, 38, 38, 40, 43, 44, 49, 50, 53, 54, 55, 57, 59, 60, 61, 64, 65, 66, 67, 68, 69, 69, 70, 73, 74, 74, 75, 76, 77, 78, 79, 81, 82, 83, 86, 87, 90, 92, 95, 98, 102, 103, 104, 109, 177, 177, 197, 199, 205, 223], "q = (0, 0, 1/2)": [17, 20, 20, 25, 30, 31, 31, 32, 35, 36, 37, 39, 40, 41, 46, 47, 47, 49, 52, 54, 54, 58, 58, 59, 62, 62, 63, 65, 67, 67, 67, 68, 70, 71, 73, 76, 76, 77, 78, 79, 81, 82, 83, 84, 85, 87, 89, 93, 98, 100, 100, 101, 104, 106, 177, 178, 200, 200, 207, 218], "q = (1/2, 0, 1/2)": [21, 22, 24, 27, 29, 29, 30, 31, 34, 34, 37, 40, 41, 41, 45, 47, 48, 54, 54, 54, 55, 57, 58, 60, 61, 61, 64, 65, 65, 68, 69, 69, 70, 72, 74, 75, 75, 76, 78, 79, 79, 81, 82, 84, 84, 86, 89, 93, 94, 100, 101, 101, 105, 109, 176, 178, 194, 200, 214, 216], "q = (0, 1/2, 0)": [26, 26, 28, 28, 30, 30, 33, 33, 37, 37, 40, 40, 44, 44, 50, 50, 51, 51, 52, 52, 56, 56, 61, 61, 63, 63, 65, 65, 66, 66, 69, 69, 74, 74, 76, 76, 78, 78, 80, 80, 81, 81, 84, 84, 88, 88, 95, 95, 96, 96, 99, 99, 103, 103, 174, 174, 193, 193, 205, 205], "q = (1/2, 1/2, 1/2)": [26, 26, 29, 29, 34, 34, 36, 36, 38, 38, 41, 41, 43, 43, 46, 46, 51, 51, 52, 52, 55, 55, 56, 56, 62, 62, 65, 65, 69, 69, 71, 71, 72, 72, 75, 75, 79, 79, 80, 80, 83, 83, 87, 87, 88, 88, 89, 89, 94, 94, 100, 100, 104, 104, 174, 174, 195, 195, 206, 206], "q = (0, 1/2, 1/2)": [26, 26, 29, 29, 32, 32, 34, 34, 38, 38, 40, 40, 42, 42, 44, 44, 49, 49, 54, 54, 59, 59, 60, 60, 63, 63, 64, 64, 66, 66, 71, 71, 73, 73, 76, 76, 79, 79, 81, 81, 81, 81, 84, 84, 88, 88, 92, 92, 95, 95, 98, 98, 104, 104, 174, 174, 195, 195, 205, 205], "q = (1/2, 1/2, 0)": [27, 27, 30, 30, 34, 34, 35, 35, 38, 38, 40, 40, 43, 43, 46, 46, 50, 50, 52, 52, 53, 53, 58, 58, 64, 64, 66, 66, 68, 68, 71, 71, 73, 73, 76, 76, 77, 77, 81, 81, 82, 82, 85, 85, 89, 89, 90, 90, 95, 95, 98, 98, 104, 104, 174, 174, 193, 193, 206, 206]}, "dispersion_cm-1": {"(ζ, 0, 0)": {"ζ = 0": [0, 0, 0, 27, 32, 32, 33, 33, 35, 37, 37, 39, 41, 43, 47, 47, 49, 51, 52, 55, 55, 58, 60, 60, 61, 62, 62, 63, 66, 66, 67, 68, 70, 71, 72, 75, 75, 76, 77, 80, 81, 82, 83, 84, 87, 88, 89, 92, 94, 98, 102, 104, 105, 107, 176, 179, 196, 197, 206, 224], "ζ = 1/4*": [10, 13, 19, 25, 30, 32, 32, 34, 34, 37, 37, 38, 40, 42, 42, 46, 49, 51, 54, 54, 56, 57, 59, 60, 62, 62, 64, 65, 66, 67, 68, 68, 69, 71, 74, 74, 75, 76, 78, 80, 80, 81, 82, 83, 87, 88, 89, 92, 95, 98, 102, 103, 104, 109, 176, 178, 197, 198, 205, 223], "ζ = 1/2": [16, 21, 23, 25, 28, 33, 33, 34, 35, 36, 36, 38, 38, 40, 43, 44, 49, 50, 53, 54, 55, 57, 59, 60, 61, 64, 65, 66, 67, 68, 69, 69, 70, 73, 74, 74, 75, 76, 77, 78, 79, 81, 82, 83, 86, 87, 90, 92, 95, 98, 102, 103, 104, 109, 177, 177, 197, 199, 205, 223]}, "(0, ζ, 0)": {"ζ = 0": [0, 0, 0, 27, 32, 32, 33, 34, 35, 37, 37, 39, 41, 42, 47, 47, 49, 51, 52, 55, 55, 58, 60, 60, 61, 62, 62, 63, 65, 66, 67, 68, 68, 71, 72, 75, 75, 76, 78, 80, 81, 82, 84, 84, 87, 89, 91, 94, 97, 99, 102, 104, 105, 111, 175, 179, 196, 197, 206, 212], "ζ = 1/4*": [14, 16, 27, 28, 30, 31, 33, 35, 36, 38, 38, 40, 42, 43, 44, 46, 51, 52, 53, 54, 56, 57, 59, 60, 61, 64, 64, 65, 67, 67, 67, 70, 72, 72, 74, 74, 76, 77, 78, 81, 81, 82, 83, 85, 86, 89, 92, 94, 98, 98, 101, 102, 103, 109, 175, 177, 194, 195, 205, 209], "ζ = 1/2": [26, 26, 28, 28, 30, 30, 33, 33, 37, 37, 40, 40, 44, 44, 50, 50, 51, 51, 52, 52, 56, 56, 61, 61, 63, 63, 65, 65, 66, 66, 69, 69, 74, 74, 76, 76, 78, 78, 80, 80, 81, 81, 84, 84, 88, 88, 95, 95, 96, 96, 99, 99, 103, 103, 174, 174, 193, 193, 205, 205]}, "(0, 0, ζ)": {"ζ = 0": [0, 0, 0, 27, 32, 32, 33, 33, 35, 37, 37, 39, 41, 42, 47, 47, 49, 51, 52, 55, 55, 58, 60, 60, 61, 62, 63, 63, 65, 66, 67, 68, 68, 71, 72, 75, 75, 77, 78, 80, 81, 82, 82, 84, 85, 87, 89, 94, 98, 99, 101, 102, 104, 105, 177, 179, 197, 204, 206, 218], "ζ = 1/4*": [9, 11, 17, 25, 30, 30, 32, 33, 36, 37, 37, 40, 41, 42, 47, 48, 49, 49, 51, 54, 55, 57, 59, 60, 61, 62, 63, 64, 66, 67, 67, 68, 71, 71, 72, 75, 76, 77, 78, 80, 81, 82, 84, 84, 84, 87, 89, 93, 99, 99, 100, 102, 104, 106, 177, 178, 198, 202, 207, 218], "ζ = 1/2": [17, 20, 20, 25, 30, 31, 31, 32, 35, 36, 37, 39, 40, 41, 46, 47, 47, 49, 52, 54, 54, 58, 58, 59, 62, 62, 63, 65, 67, 67, 67, 68, 70, 71, 73, 76, 76, 77, 78, 79, 81, 82, 83, 84, 85, 87, 89, 93, 98, 100, 100, 101, 104, 106, 177, 178, 200, 200, 207, 218]}}, "density_of_states": {"bin_width_cm-1": 20, "percent_of_modes": [1, 18, 20, 26, 19, 5, 0, 0, 3, 3, 3, 0]}, "mean_frequency_cm-1": 76, "mean_frequency_by_element_cm-1": {"Cs": 57, "In": 112, "As": 103}, "debye_temperature_of_the_mean_frequency_K": 146, "widest_gap_cm-1": 63, "branch_groups": [{"branches": 54, "range_cm-1": [0, 111], "kinetic_energy_percent": {"Cs": 67, "As": 25}}, {"branches": 2, "range_cm-1": [174, 179], "kinetic_energy_percent": {"As": 93}}, {"branches": 4, "range_cm-1": [193, 224], "kinetic_energy_percent": {"As": 59, "In": 40}}], "zero_point_energy_meV_per_atom": 14.2, "vibrational_free_energy_meV_per_atom": {"50 K": 11, "100 K": 0, "200 K": -38, "298 K": -88, "600 K": -286, "1000 K": -610}, "vibrational_entropy_J_per_K_mol_atoms": {"50 K": 14.0, "100 K": 27.9, "200 K": 44.1, "298 K": 53.8, "600 K": 71.1, "1000 K": 83.8}, "isochoric_heat_capacity_J_per_K_mol_atoms": {"50 K": 17.2, "100 K": 22.2, "200 K": 24.1, "298 K": 24.6, "600 K": 24.9, "1000 K": 24.9}, "isochoric_specific_heat_at_298_K_J_per_g_K": 0.216, "mean_on_site_force_constant_N_per_m": {"Cs": 29, "In": 109, "As": 59}, "rms_displacement_along_one_axis_at_298_K_Å": {"Cs": 0.173, "In": 0.126, "As": 0.152}, "rms_displacement_along_one_axis_at_0_K_Å": {"Cs": 0.052, "In": 0.043, "As": 0.054}, "rms_displacement_by_axis_at_298_K_Å": {"Cs": {"a": 0.176, "b": 0.167, "c": 0.175}, "In": {"a": 0.129, "b": 0.124, "c": 0.126}, "As": {"a": 0.142, "b": 0.173, "c": 0.138}}}, "ground_state": {"method": "r²SCAN+rVV10", "program": "dft", "energy_above_hull_meV_per_atom": 0, "magnetic_order": "none"}, "notes_on_the_results": {"notes": ["The zone's boundary is listed only where a wave doubles the cell. The softest mode there has 71% of its kinetic energy on Cs and 27% on As, and moves the atoms mostly along b."]}, "run_times": {"this_property": ["r²SCAN+rVV10 single point, 161 runs: from 22 s (20 atoms, 64 k-points) to 2.9 min (40 atoms, 32 k-points) on 16 vCPUs, summing to 4.2 h.", "r²SCAN DFPT permittivity and Born charges with their ground state (20 atoms, 32 k-points, further k-points of its own for the field's response): 5.0 min on 16 vCPUs (Intel Xeon).", "phonopy, phonon spectrum and thermal properties from given force constants (20 atoms): 5 s on 4 vCPUs (AMD EPYC).", "phonopy, phonon density of states from given force constants (20 atoms): 3 s on 4 vCPUs (AMD EPYC).", "phonopy, phonon dispersion from given force constants (20 atoms): 2 s on 4 vCPUs (AMD EPYC).", "Together these used 68 vCPU-hours."]}}